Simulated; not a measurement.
{"formula": "C7H15BrN2O", "space_group": "P2_1", "property": "orbital make-up of the electronic states", "method": {"name": "r²SCAN+rVV10, with Löwdin's projections of the states", "program": "our DFT code", "known_error": "In our tests on 61 crystals, our DFT code and VASP agreed within 0.05 eV on a centre and 1 point on a share nine times in ten, but another choice of orbitals often changes a share by 10 to 60% of itself, and typically moves a centre by 0.1 eV, or by 0.3 for an early metal's d and 0.7 for a metal's p."}, "notes": ["Our DFT code projects the states on free atoms' orbitals, made orthogonal by Löwdin's method, and our own script averages over energy, so counts and shares are approximate.", "A shell's centre is the mean energy of the middle 80% of its filled states, over all its element's atoms, and its marks are the means around their 10% and 90% points. Its count includes its share of the bonds, so a formally empty shell has one too.", "What a shell has below the lowest energy that is counted, as in the 2s bands of N, O and F, is left out, so its count can be short.", "Energies are from the valence-band top, and states are counted down to −12 eV. A shell may have gaps between its marks, so its centre is a mean and needn't be a level. Weight in a distant band can pull a mark far out, and the centre too.", "The shares of the highest filled and the lowest empty state are means over any states that are degenerate with them. Those within 0.3 eV can differ, since a flatter band nearby can outweigh that state.", "The rest of the states lies in shells that aren't named, such as most elements' outer s, or in no orbital, as between the atoms.", "These states are calculated without spin–orbit coupling, which would split Br 4p.", "The remaining notes are on the crystal's structure and ground state.", "In a crystal of molecules, the gap in r²SCAN+rVV10 was typically 35 to 45% narrower than by G₀W₀ in our tests."], "structure": {"cell": {"a": 7.44, "b": 9.004, "c": 7.815, "beta": 106.33}, "sites": [["C", "2a", 0.0652, -0.0064, 0.2534], ["C", "2a", 0.083, 0.844, 0.1914], ["C", "2a", 0.0932, 0, 0.4573], ["C", "2a", 0.2583, 0.9382, 0.8583], ["C", "2a", 0.2917, 0.9531, 0.5514], ["C", "2a", 0.3723, 0.1679, 0.7575], ["C", "2a", 0.4332, 0.4479, 0.1946], ["H", "2a", 0.0756, 0.5344, 0.8135], ["H", "2a", 0.0671, 0.1161, 0.4856], ["H", "2a", 0.1587, 0.4462, 0.5431], ["H", "2a", 0.1181, 0.985, 0.8184], ["H", "2a", 0.1666, 0.0656, 0.2159], ["H", "2a", 0.2529, 0.8183, 0.8399], ["H", "2a", 0.2301, 0.2107, 0.7211], ["H", "2a", 0.3011, 0.8319, 0.5533], ["H", "2a", 0.3315, 0.9669, 0.9956], ["H", "2a", 0.3538, 0.4993, 0.2765], ["H", "2a", 0.3879, 0.9979, 0.4816], ["H", "2a", 0.377, 0.4813, 0.0558], ["H", "2a", 0.4352, 0.3275, 0.2081], ["H", "2a", 0.4495, 0.2125, 0.6695], ["H", "2a", 0.4437, 0.1961, 0.8953], ["O", "2a", 0.0331, 0.4043, 0.4915], ["N", "2a", 0.0949, 0.724, 0.1431], ["N", "2a", 0.3685, 0.0023, 0.7425], ["Br", "2a", 0.408, 0.5623, 0.7151]], "relaxed_in": "r²SCAN+rVV10", "starting_structure": "a measured one from the Crystallography Open Database"}, "values": {"filled_shells": {"C 2p": {"electrons_per_atom": 2.9, "centre_eV": -5.06, "lower_mark_eV": -8.1, "upper_mark_eV": -2.7}, "H 1s": {"electrons_per_atom": 0.6, "centre_eV": -5.2, "lower_mark_eV": -9.0, "upper_mark_eV": -3.3}, "O 2p": {"electrons_per_atom": 4.8, "centre_eV": -3.5, "lower_mark_eV": -8.1, "upper_mark_eV": -0.8}, "N 2p": {"electrons_per_atom": 3.0, "centre_eV": -4.0, "lower_mark_eV": -7.5, "upper_mark_eV": -2.3}, "Br 4p": {"electrons_per_atom": 5.7, "centre_eV": -0.18, "lower_mark_eV": -0.9, "upper_mark_eV": 0.0}}, "shares_within_0.3_eV_of_the_valence_band_top_percent": {"Br 4p": 89, "C 2p": 5, "O 2p": 3, "H 1s": 1, "N 2p": 1, "the rest": 1}, "shares_within_0.3_eV_of_the_conduction_band_bottom_percent": {"C 2p": 38, "N 2p": 29, "H 1s": 17, "the rest": 16}, "shares_of_the_highest_filled_state_percent": {"Br 4p": 87, "C 2p": 6, "O 2p": 4, "N 2p": 1, "H 1s": 1, "the rest": 1}, "shares_of_the_lowest_empty_state_percent": {"H 1s": 31, "C 2p": 22, "N 2p": 18, "the rest": 29}}, "ground_state": {"method": "r²SCAN+rVV10", "program": "our DFT code", "energy_above_hull_meV_per_atom": 178, "magnetic_order": "none"}, "run_times": {"this_property": ["Our DFT code, r²SCAN+rVV10 single point with density of states (52 atoms, 48 k-points, 384-point k-mesh for the density of states): 2.3 min on 16 vCPUs (AMD EPYC)."]}}